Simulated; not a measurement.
{"formula": "YAsS3", "space_group": "Ama2", "property": "electric field gradients and quadrupole couplings", "method": {"name": "r²SCAN+rVV10", "program": "dft", "known_error": "In our tests on 74 crystals, 83 quadrupole couplings of various elements lay typically 10% from the measured ones, and within 25% four times in five, though small ones can be far off."}, "notes": ["The gradients are for atoms at rest. Vzz is the tensor's principal value of largest size. A coupling is the size of eQVzz/h, for the isotope's tabulated quadrupole moment Q (Stone, IAEA, INDC(NDS)-0833, 2021). A site's number counts its element's sites in the structure's order.", "The remaining notes are on the crystal's structure and ground state.", "The gap in r²SCAN+rVV10 is typically 20 to 30% too narrow, by our tests."], "values": {"sites": {"Y": {"Vzz_1e21_V_per_m2": -5.37, "asymmetry": 0.7}, "As": {"Vzz_1e21_V_per_m2": -15.3, "asymmetry": 0.03, "Vzz_axis": "at 59° to its shortest bond (to S)", "isotope": "75As", "quadrupole_coupling_size_MHz": 115, "highest_NQR_line_MHz": 57.6}, "S1": {"Vzz_1e21_V_per_m2": 15.4, "asymmetry": 0.29, "isotope": "33S", "quadrupole_coupling_size_MHz": 25.9, "highest_NQR_line_MHz": 13.1}, "S2": {"Vzz_1e21_V_per_m2": 14.6, "asymmetry": 0.25, "isotope": "33S", "quadrupole_coupling_size_MHz": 24.4, "highest_NQR_line_MHz": 12.3}}}, "structure": {"cell": {"a": 10.147, "b": 7.558, "c": 7.006}, "sites": [["Y", "4a", 0, 0, 0], ["As", "4b", 0.25, 0.1793, 0.3726], ["S", "4b", 0.25, 0.3858, 0.6089], ["S", "8c", 0.0794, 0.2913, 0.2028]], "relaxed_in": "r²SCAN+rVV10", "starting_structure": "a calculated one from the Alexandria database"}, "ground_state": {"method": "r²SCAN+rVV10", "program": "dft", "energy_above_hull_meV_per_atom": 82, "magnetic_order": "none"}, "notes_on_the_results": {"notes": ["Among the atoms of As, Vzz lies along 2 different directions.", "By Löwdin's projections, As's p orbital along the axis of Vzz holds 1.08 electrons, and the two across it 0.81 each on average. These counts move charge from anions to cations, so they compare only between sites with like neighbours, and to about 0.03 electron. In our tests such counts followed large changes of a gradient, but not always those of about 10%."]}, "run_times": {"this_property": ["r²SCAN+rVV10 single point with electric field gradients (10 atoms, 144 k-points): 21 s on 4 vCPUs (AMD EPYC).", "r²SCAN+rVV10 single point (10 atoms, 144 k-points): 26 s on 4 vCPUs (AMD EPYC).", "Together these used 3.1 vCPU-minutes."]}}